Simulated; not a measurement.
{"fragment": "CH3CO", "formula": "C2H3O", "face": "Ir(211)", "about": "Part of a network of reactions for the thermal atomic layer deposition of Ir on itself. The slab was cut from the crystal at rev-vdW-DF2's lattice (a = 3.859 Å), and is 8.5 Å thick, with its lowest 50% of atoms held. It has (111) terraces three atoms wide, between (100) steps. In rev-vdW-DF2's tests of this slab with Cl, CO and an adatom, a finer k-mesh than the energies' moved an energy of adsorption by up to 0.008 eV (0.4%), a wider cell (where the site was the same) by 0.009 eV (0.5%), and more held layers by 0.02 eV (1.2%), where the percentages are of those energies' mean size.", "method": "Plane-wave PAW DFT. rev-vdW-DF2 made the structures and vibrations, from starts that learned potentials proposed, and r²SCAN+rVV10, optB88-vdW and RPBE are single points on those structures. optB88-vdW is close kin to rev-vdW-DF2, so their agreement shows little, and RPBE has no dispersion, so it binds large fragments too weakly. A star marks what is adsorbed. Each fragment is alone in its cell on a clean face, where a film that grows is crowded and rough. Energies are electronic, with no zero-point energy unless they say so. The slab is Ir72, with its lowest 36 atoms held, in a cell of 1.09 nm² by 25 Å, with a dipole correction. Its k-mesh is 2×2 shifted for structures and 3×3 shifted for energies, which are extrapolated from a Gaussian smearing of 0.2 eV. Each energy had a search for lower electronic states. rev-vdW-DF2's also tested for a magnet, and the other methods have spin only where it found one. Free molecules and solids were relaxed in rev-vdW-DF2 too, in cells and meshes of their own, and each method has one cutoff for them and the slab. Atoms count as bonded within 1.22 times the sum of their covalent radii plus 0.1 Å, and hollows of different stacking aren't told apart. Wavenumbers are with the slab held still, so by the reduced mass the stretch of a bond to one of its atoms is too low, by up to about half where that atom is much the lighter.", "search": "The learned potential PET-MAD relaxed 112 starts, which were made by docking it at random sites. It then tried 64 changes to the lowest. Another learned potential relaxed 144 more starts. DFT relaxed 2 of the proposed structures.", "known_errors": ["Against 9 binding energies of H, O and small molecules on Ru, Rh and Ir, derived from measurements, the mean absolute error was 0.33 eV (29% of the mean size) in rev-vdW-DF2, 0.49 (43%) in r²SCAN+rVV10, 0.33 (29%) in optB88-vdW and 0.29 (25%) in RPBE. In rev-vdW-DF2, all of them were too strong. RPBE's error is mostly that of NH₃ and two alkanes, which it binds too weakly or not at all. In rev-vdW-DF2, 7 differences between them of over 0.2 eV (0.61 on average) were 25% off, and 100% had the right sign. So rev-vdW-DF2 missed our pass mark (0.2 eV and 25%, with differences under 50% off and 85% right in sign). Trends between faces are barely tested. No measured case had a halogen, a precursor or a large ligand, or was on Mo or a compound.", "A random 75 early fragments were searched again, about three times as hard and from another seed. In rev-vdW-DF2 that found a state over 0.1 eV lower (3% of a mean formation energy) in 6 of them, by at most 0.8 eV. The larger ones among them had had about 50 to 65 starts on PET-MAD, where later ones have 112."], "first_starts_that_became_something_else_on_PET-MAD": {"CH2CO* + H*": 2}, "formation_energy_eV": {"reaction": "2 CH4(g) + H2O(g) → CH3CO* + 3.5 H2(g)", "rev-vdW-DF2": 0.84, "r²SCAN+rVV10": 0.93, "optB88-vdW": 0.79, "RPBE": 1.63, "range": "0.84 eV, 80% of their mean size (0.14 eV without RPBE)", "signs": "agree"}, "in_rev-vdW-DF2": {"bonded": "C to 1 Ir; O to 1 Ir", "bonds_to_the_slab_Å": {"C5–Ir(s)": [1.96], "O6–Ir(s)": [2.1]}, "own_bonds_Å": {"C1–H2": 1.1, "C1–H3": 1.1, "C1–H4": 1.1, "C1–C5": 1.5, "C5–O6": 1.28}, "bader_charge_e": -0.25, "bader_charges_e": {"C1": 0.01, "H2": 0.04, "H3": 0.05, "H4": 0.04, "C5": 0.62, "O6": -1.02}, "work_function_eV": {"clean": 5.53, "with_it": 5.1}, "d_band_centre_of_the_bonded_atoms_when_clean_eV": -1.9, "largest_move_of_a_slab_atom_Å": 0.07, "wavenumbers_cm-1": "43 78 123 161 262 389 447 618 912 963 1109 1315 1337 1401 1417 2941 3007 3038", "poses_and_their_eV_above_it_on_the_structures_mesh": [["C to 1 Ir; O to 1 Ir", 0.0], ["C to 1 Ir; O to 1 Ir", 0.47]], "structure_Å": "C1 0.00 0.00 3.07; H2 0.22 -1.07 3.17; H3 0.96 0.52 2.94; H4 -0.50 0.38 3.98; C5 -0.84 0.25 1.86; O6 -1.84 1.04 1.99; Ir(s) -0.49 -0.46 0.06; Ir(s) -2.61 1.28 0.05"}, "run_times": ["a search for a fragment's poses with the learned potential PET-MAD (78 atoms): 402 s on 16 vCPUs (AMD EPYC).", "relaxations with a learned potential, and not DFT (78 atoms): 26 s on one shared H100.", "rev-vdW-DF2 relaxation of a slab, 3 runs (72 to 78 atoms): 37 to 257 s each on 16 vCPUs (AMD EPYC, Intel Xeon).", "rev-vdW-DF2 single point on a slab, with a search for lower electronic states, 3 runs (72 to 78 atoms): 23 to 480 s each on 16 vCPUs (AMD EPYC, Intel Xeon).", "r²SCAN+rVV10 single point on a slab, with a search for lower electronic states, 2 runs (72 to 78 atoms): 120 to 626 s each on 16 vCPUs (AMD EPYC, Intel Xeon).", "optB88-vdW single point on a slab, with a search for lower electronic states, 2 runs (72 to 78 atoms): 48 to 65 s each on 16 vCPUs (AMD EPYC).", "RPBE single point on a slab, with a search for lower electronic states, 2 runs (72 to 78 atoms): 37 to 83 s each on 16 vCPUs (AMD EPYC, Intel Xeon).", "rev-vdW-DF2 force constants of an adsorbate by finite differences in the DFT code (78 atoms): 801 s on 16 vCPUs (AMD EPYC)."]}